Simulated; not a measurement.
{"formula": "SrMg2Cu", "space_group": "Cmcm", "property": "relaxed structure and formation energy", "method": {"name": "r²SCAN", "program": "dft", "known_error": "On alloys and other crystals with few anions or none in our tests, it missed measured formation enthalpies by 0.05 eV per atom and volumes by 1.5% on average. Its competing phases and elements may have used one too. Put on one zero, their energies agreed within 0.13 meV per atom in nine of ten, but about one magnetic run in fifty ended in another state."}, "notes": ["A learned potential took the relaxation's first steps, and DFT finished it. No distortion of lower symmetry was looked for, except any that an order of spins or orbitals brings, so the crystal may be unstable against one.", "The hull is built from a list of measured and predicted phases of these elements, in the same method. Most of those were relaxed by a learned potential and then loosely by DFT, which in a few left the potential's cell as it was.", "In our tests the cohesive energies of 22 transition metals missed by 0.4 eV per atom on average, and a compound carries its elements' errors in proportion.", "The states at the Fermi level are averaged over about 0.1 eV.", "The formation energy is relative to fcc Sr (ferromagnetic in r²SCAN, unlike the real metal; the moments lower it by about 8 meV per atom), hcp Mg and fcc Cu.", "Our list of phases has no other structure of this formula, so none was compared."], "structure": {"cell": {"a": 4.388, "b": 11.138, "c": 8.258}, "sites": [["Sr", "4c", 0, 0.0506, 0.25], ["Mg", "8f", 0, 0.3345, 0.0598], ["Cu", "4c", 0, 0.7698, 0.25]], "relaxed_in": "r²SCAN", "before_relaxation": {"source": "a calculated one from the Alexandria database", "space_group": "Cmcm", "cell": {"a": 4.407, "b": 11.197, "c": 8.241}, "sites": [["Sr", "4c", 0, 0.0516, 0.25], ["Mg", "8f", 0, 0.3373, 0.0594], ["Cu", "4c", 0, 0.7692, 0.25]]}}, "values": {"formation_energy_eV_per_atom": -0.087, "energy_above_hull_meV_per_atom": 25, "cohesive_energy_eV_per_atom": 2.36, "band_gap_eV": 0.0, "states_at_fermi_level_per_eV_per_atom": 0.53, "unenhanced_sommerfeld_coefficient_mJ_per_K2_per_mol_of_atoms": 1.24, "density_g_per_cm3": 3.29, "volume_Å3_per_atom": 25.22, "magnetic_order": "none", "dimensions_of_bonding": 3, "is_polar": false, "nearest_neighbours_Å": {"Mg–Cu": 2.79, "Sr–Cu": 3.13}, "neighbours": {"Sr": "3 Cu (1 at 3.13 and 2 at 3.28 Å) and 10 Mg (2 at 3.53, 4 at 3.61 and 4 at 3.62 Å)", "Mg": "3 Cu (2 at 2.79 and 1 at 2.81 Å), 3 Mg (2 at 3.05 and 1 at 3.14 Å) and 5 Sr (1 at 3.53, 2 at 3.61 and 2 at 3.62 Å)", "Cu": "6 Mg (4 at 2.79 and 2 at 2.81 Å) and 3 Sr (1 at 3.13 and 2 at 3.28 Å)"}, "lowest_mixture_of_other_formulas": [{"formula": "SrMg2", "space_group": "P6_3/mmc", "share_of_atoms": 0.6, "formation_energy_eV_per_atom": -0.111, "structure_is_from": "the Materials Project"}, {"formula": "MgCu2", "space_group": "Fd-3m", "share_of_atoms": 0.3, "formation_energy_eV_per_atom": -0.126, "structure_is_from": "the Materials Project"}, {"formula": "SrCu", "space_group": "P6_3/mmc", "share_of_atoms": 0.1, "formation_energy_eV_per_atom": -0.076, "structure_is_from": "the Materials Project"}], "energy_above_that_mixture_meV_per_atom": 25}, "notes_on_the_results": {"notes": ["The relaxed crystal is itself among the listed phases, one from Alexandria.", "No moments survive from a start with parallel spins."]}, "run_times": {"relaxation_and_ground_state": ["The learned potential PET-MAD, first guess at the structure, which DFT may not use (8 atoms): 14 s on 4 vCPUs (Intel Xeon).", "r²SCAN single point, 4 runs (8 atoms): from 11 s (192 k-points, light settings) to 27 s (48 k-points, spin-polarised) on 4 vCPUs (AMD EPYC), summing to 76 s.", "r²SCAN relaxation, 2 runs (8 atoms): 9 s (240 k-points, 4 steps) and 15 s (480 k-points, 5 steps) on 16 vCPUs (AMD EPYC).", "r²SCAN single point with band energies (8 atoms, 240 k-points, bands at 193 k-points): 15 s on 16 vCPUs (AMD EPYC).", "Together these used 16 vCPU-minutes."]}}